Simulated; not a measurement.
{"formula": "Mg3In4Sn", "space_group": "C2/m", "property": "Mössbauer parameters", "of": {"nucleus": "119Sn"}, "method": {"name": "r²SCAN", "program": "dft", "known_error": "In our tests its isomer shifts missed 27 measured ones by 0.12 mm/s on average, and its splittings were typically a quarter off, and too large for tin(II)."}, "notes": ["The parameters are for atoms at rest. Velocities are for the γ ray of 23.87 keV. The splitting has the sign of eQVzz, for the excited level's tabulated quadrupole moment Q of −132 mb (Stone, IAEA, INDC(NDS)-0833, 2021).", "The isomer shift is against CaSnO₃ or SnO₂, from the density at the nucleus by a straight line that is fitted to the measured shifts of 27 sites. How well it ranks similar crystals hasn't been tested.", "Spin–orbit coupling is left out, which can move the gradients at and beside In and Sn. In our tests it moved some heavy elements' by next to nothing, and Bi's in Bi₂Se₃ by over half.", "Where the asymmetry is near 1, the signs and Vzz's axis say little."], "structure": {"cell": {"a": 25.968, "b": 3.227, "c": 4.861, "beta": 98.39}, "sites": [["Mg", "2a", 0, 0, 0], ["Mg", "4i", 0.2128, 0, 0.2265], ["In", "4i", 0.3296, 0, 0.3054], ["In", "4i", 0.3996, 0, 0.8586], ["Sn", "2d", 0, 0.5, 0.5]], "relaxed_in": "r²SCAN", "starting_structure": "a calculated one from the Alexandria database"}, "values": {"sites": {"Sn": {"isomer_shift_mm_per_s": 2.49, "quadrupole_splitting_mm_per_s": 1.68, "Vzz_1e21_V_per_m2": -18.3, "asymmetry": 0.84, "Vzz_axis": "at 34° to its shortest bond (to Mg)"}}}, "ground_state": {"method": "r²SCAN", "program": "dft", "energy_above_hull_meV_per_atom": 112, "magnetic_order": "none"}, "notes_on_the_results": {"notes": ["By Löwdin's projections, Sn's valence shell holds 1.67 s and 2.95 p electrons, of which the p orbital along the axis of Vzz holds 1.22 electrons, and the two across it 0.86 each on average. These counts move charge from anions to cations, so they compare only between sites with like neighbours, and to about 0.03 electron. In our tests such counts followed large changes of a gradient, but not always those of about 10%. In a few test crystals an s electron was worth about +3.6 mm/s of shift, and a p electron −0.4.", "The remaining notes are on the crystal's structure and ground state.", "Another structure of this formula, one from Alexandria in space group C2/m too but with its atoms arranged differently, lies 49 meV per atom below the crystal."]}, "run_times": {"this_property": ["r²SCAN single point with electric field gradients, 2 runs (8 atoms): 28 s (1,120 k-points) and 54 s (2,250 k-points) on 16 vCPUs (Intel Xeon).", "r²SCAN single point (8 atoms, 450 k-points): 12 s on 16 vCPUs (Intel Xeon).", "Together these used 25 vCPU-minutes."]}}